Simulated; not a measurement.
{"formula": "BPO4", "space_group": "I-4", "property": "point defect", "of": {"defect": "interstitial Li"}, "method": {"name": "HSE06 supercell at one k-point, with the atoms held where r²SCAN left them after a search in PBEsol, and corrected for its size", "program": "VASP 6.6.1, with our DFT code for the band gap and the permittivities, and pydefect 0.10.1 for the correction", "known_error": "This sort of defect wasn't checked systematically, but donors' levels deeper than 0.1 eV were 0.3 eV from measured ones on average, and anion vacancies' 0.5 eV."}, "notes": ["Charges from +1 to −1 were calculated, in a supercell of 78 atoms whose images lie 9.7 Å apart. There, at one mean-value k-point, away from Γ, VASP relaxed seven defect structures with PBEsol, and then, with r²SCAN, the best at each charge that the defect held. A relaxation stops, often at its first step in the second functional, once it is predicted to gain under 4 meV more in the first or 8 meV in the second, and that gain is counted. One that runs out of steps may have up to 50 meV left. The size correction (after Kumagai and Oba) uses a static permittivity of 4.6 to 5.1 by axis.", "A charge more negative than 0 would be unusual for this defect, and isn't counted.", "Only its likeliest places were calculated, so a lower one may have been missed. Only the nearest neighbours are listed, so longer bonds may be left out.", "The remaining notes are on the crystal's structure and ground state.", "The gap in r²SCAN is typically 20 to 30% too narrow, by our tests."], "caution": "Some of these results are doubtful; see the notes after them.", "structure": {"cell": {"a": 4.351, "c": 6.66}, "sites": [["B", "2a", 0, 0, 0], ["P", "2c", 0, 0.5, 0.25], ["O", "8g", 0.1387, 0.2414, 0.1231]], "relaxed_in": "r²SCAN", "starting_structure": "a measured one from the Crystallography Open Database"}, "values": {"host_band_gap_eV": 9.52, "stable_charges": [1], "further_charges_may_be_stable": true, "transition_levels": []}, "ground_state": {"method": "r²SCAN", "program": "our DFT code", "energy_above_hull_meV_per_atom": 0, "magnetic_order": "none"}, "notes_on_the_results": {"notes": ["VASP then ran HSE06 on three of the defect's structures and on the perfect cell, with the atoms held. Those are the states that were stable in r²SCAN or might become so, and the hybrid hasn't tested any other charge. The valence-band top is the perfect cell's highest level, moved by r²SCAN's step from its k-point to the true top, and the gap of 9.5 eV is HSE06's by our DFT code.", "The study in r²SCAN has these doubts. At a charge of −1, but for the move of the conduction-band bottom to HSE06's, electrons are bound hardly more deeply than in the perfect crystal, if at all, and may lie on the host. So that charge isn't counted. Whether a charge more negative than +1 is stable isn't known, since that turns on an energy that this method can't give. The hybrid ran only on its structures, so a level beside a charge of −1 isn't settled here either.", "As the Fermi level rises through the gap, the defect's charge seems to go from +1 to −1. (+1/−1) isn't settled, and came out 7.27 eV above the valence-band top and 2.25 eV below the conduction-band bottom. It takes more than one electron at once (negative U), and there the charge 0 lies 0.44 eV higher.", "Counting from the valence-band top, the study from r²SCAN's energies, in the same gap, has (+1/−1) at 7.24 eV. Not all of that study's levels are settled.", "At a charge of +1, it has 4 O at 2.03 Å. At a charge of −1, it has 4 O at 1.83 to 2.09 Å, and 2 O atoms have moved 0.7 Å off their sites.", "At a charge of −1 the defect has more electrons than its kind usually holds. The extra electrons may be trapped on the host's atoms beside it, and no run shows whether they would be lower if trapped far away.", "HSE06 often makes so wide a gap too narrow, by a few tenths of an eV or, in the widest, by over 2 eV, so levels may lie further from one edge or both than is given, and one just inside the true gap may be missed."]}, "run_times": {"this_property": ["Our DFT code, r²SCAN single point (6 atoms, 144 k-points): 3 s on 4 vCPUs (AMD EPYC).", "Our DFT code, HSE06 single point with band energies (6 atoms, 75 k-points, bands at 4 k-points): 16 s on 16 vCPUs (AMD EPYC).", "Our DFT code, r²SCAN single point with band energies (6 atoms, 7×7×7 k-mesh, bands at 4 k-points): 8 s on 4 vCPUs (AMD EPYC).", "Our DFT code, r²SCAN DFPT Γ-point phonons, permittivity and Born charges with their ground state (6 atoms, 144 k-points, further k-points of its own for the field's response): 12 s on 4 vCPUs (AMD EPYC).", "pydefect, finite-size charge corrections, 9 runs: 2 to 3 s each on 4 vCPUs (AMD EPYC), summing to 19 s.", "Its runs, timed or not, include those on the perfect crystal, and the semilocal search for the defect's structures."]}}